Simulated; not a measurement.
{"formula": "C18H6Mn3O12", "space_group": "P2_1/c", "property": "electric field gradients and quadrupole couplings", "method": {"name": "r²SCAN+rVV10", "program": "dft", "known_error": "In our tests on 74 crystals, none a known magnet or with a U, 83 quadrupole couplings lay typically 10% from the measured ones, but small ones can be far off, and in four salts with nearly degenerate d orbitals Fe's Mössbauer splittings were mostly 1.6 to 3 times too large."}, "notes": ["The gradients are for atoms at rest. Vzz is the tensor's principal value of largest size. A coupling is the size of eQVzz/h, for the isotope's tabulated quadrupole moment Q (Stone, IAEA, INDC(NDS)-0833, 2021). A site's number counts its element's sites in the structure's order.", "The gradients are those of the magnetic state, whose order, uneven filling of the orbitals or slight distortion can give a site a gradient or an asymmetry that the structure's symmetry forbids. Where it makes a site's atoms differ, the largest is given. An NQR line leaves out the hyperfine field of that order, which would split it.", "Our tests had no ²H. Where water or a CH₃, NH₃ or NH₄ group turns, a measured coupling is an average, and can be far smaller.", "The remaining notes are on the crystal's structure and ground state.", "Without a U, the gap in r²SCAN+rVV10 of a compound with moments on an open d shell can be several times too narrow.", "r²SCAN+rVV10 can choose the wrong magnetic order, or give one to a crystal that really has none."], "caution": "Some of these results are doubtful; see the notes after them.", "structure": {"cell": {"a": 11.298, "b": 6.475, "c": 12.737, "beta": 124.5}, "sites": [["Mn", "2a", 0, 0, 0], ["Mn", "4e", 0.0961, 0.2155, 0.2731], ["H", "4e", 0.3837, 0.6587, 0.4285], ["H", "4e", 0.3734, 0.1624, 0.0281], ["H", "4e", 0.4388, 0.619, 0.0726], ["C", "4e", 0.1386, 0.6711, 0.2201], ["C", "4e", 0.1666, 0.6201, 0.9852], ["C", "4e", 0.2736, 0.658, 0.2259], ["C", "4e", 0.2877, 0.6448, 0.1232], ["C", "4e", 0.3044, 0.1479, 0.1968], ["C", "4e", 0.3967, 0.6571, 0.3506], ["C", "4e", 0.4262, 0.638, 0.1501], ["C", "4e", 0.4524, 0.1496, 0.226], ["C", "4e", 0.4678, 0.1563, 0.125], ["O", "4e", 0.048, 0.6854, 0.6608], ["O", "4e", 0.0491, 0.7201, 0.9374], ["O", "4e", 0.12, 0.547, 0.2864], ["O", "4e", 0.1905, 0.5021, 0.9216], ["O", "4e", 0.2039, 0.1162, 0.082], ["O", "4e", 0.2878, 0.1775, 0.2857]], "relaxed_in": "r²SCAN+rVV10", "starting_structure": "a measured one from the Crystallography Open Database"}, "values": {"sites": {"Mn1": {"Vzz_1e21_V_per_m2": -5.02, "asymmetry": 0.91, "Vzz_axis": "towards a neighbouring O", "isotope": "55Mn", "quadrupole_coupling_size_MHz": 40.1, "highest_NQR_line_MHz": 10.7}, "Mn2": {"Vzz_1e21_V_per_m2": 6.08, "asymmetry": 0.13, "Vzz_axis": "at 89° to its shortest bond (to O)", "isotope": "55Mn", "quadrupole_coupling_size_MHz": 48.5, "highest_NQR_line_MHz": 14.5}, "H1": {"Vzz_1e21_V_per_m2": 2.88, "asymmetry": 0.06, "isotope": "2H", "quadrupole_coupling_size_MHz": 0.199, "highest_NQR_line_MHz": 0.153}, "H2": {"Vzz_1e21_V_per_m2": 2.88, "asymmetry": 0.03, "isotope": "2H", "quadrupole_coupling_size_MHz": 0.199, "highest_NQR_line_MHz": 0.151}, "H3": {"Vzz_1e21_V_per_m2": 2.86, "asymmetry": 0.04, "isotope": "2H", "quadrupole_coupling_size_MHz": 0.198, "highest_NQR_line_MHz": 0.15}, "C1": {"Vzz_1e21_V_per_m2": 3.8, "asymmetry": 0.45}, "C2": {"Vzz_1e21_V_per_m2": 3.59, "asymmetry": 0.44}, "C3": {"Vzz_1e21_V_per_m2": 2.17, "asymmetry": 0.62}, "C4": {"Vzz_1e21_V_per_m2": 1.99, "asymmetry": 0.55}, "C5": {"Vzz_1e21_V_per_m2": 3.62, "asymmetry": 0.42}, "C6": {"Vzz_1e21_V_per_m2": 2.99, "asymmetry": 0.26}, "C7": {"Vzz_1e21_V_per_m2": 3.42, "asymmetry": 0.17}, "C8": {"Vzz_1e21_V_per_m2": 2.54, "asymmetry": 0.44}, "C9": {"Vzz_1e21_V_per_m2": 3.64, "asymmetry": 0.06}, "O1": {"Vzz_1e21_V_per_m2": -10.3, "asymmetry": 0.92, "isotope": "17O", "quadrupole_coupling_size_MHz": 6.35, "highest_NQR_line_MHz": 1.7}, "O2": {"Vzz_1e21_V_per_m2": 11.2, "asymmetry": 0.94, "isotope": "17O", "quadrupole_coupling_size_MHz": 6.92, "highest_NQR_line_MHz": 1.85}, "O3": {"Vzz_1e21_V_per_m2": -11.5, "asymmetry": 0.76, "isotope": "17O", "quadrupole_coupling_size_MHz": 7.09, "highest_NQR_line_MHz": 1.95}, "O4": {"Vzz_1e21_V_per_m2": -13.8, "asymmetry": 0.52, "isotope": "17O", "quadrupole_coupling_size_MHz": 8.52, "highest_NQR_line_MHz": 2.44}, "O5": {"Vzz_1e21_V_per_m2": -12.4, "asymmetry": 0.68, "isotope": "17O", "quadrupole_coupling_size_MHz": 7.67, "highest_NQR_line_MHz": 2.14}, "O6": {"Vzz_1e21_V_per_m2": -11.4, "asymmetry": 0.8, "isotope": "17O", "quadrupole_coupling_size_MHz": 7.07, "highest_NQR_line_MHz": 1.93}}}, "ground_state": {"method": "r²SCAN+rVV10", "program": "dft", "energy_above_hull_meV_per_atom": 182, "magnetic_order": "ferrimagnetic", "kind_of_order_is_decided_in_this_method": false}, "notes_on_the_results": {"notes": ["By Löwdin's projections, Mn1's d orbitals hold 5.23 electrons, and dxy + dx²−y² − (dxz + dyz)/2 − dz² is −0.02, with z along the axis of Vzz; Mn2's d orbitals hold 5.21 electrons, and dxy + dx²−y² − (dxz + dyz)/2 − dz² is +0.04, with z along the axis of Vzz. These counts move charge from anions to cations, so they compare only between sites with like neighbours, and to about 0.03 electron. A positive imbalance makes Vzz more positive, but uneven p orbitals, which aren't counted, often outweigh it.", "Where the asymmetry is near 1, Vzz's sign and axis say little.", "The remaining notes are on the crystal's structure and ground state.", "The magnetic order is undecided, since the lowest states are too close to rank with confidence.", "The gap depends on the order: in r²SCAN+rVV10 and on the same k-points, another state, with opposed spins and no net moment, has a gap that is 0.07 eV wider."]}, "run_times": {"this_property": ["r²SCAN+rVV10 single point with electric field gradients (78 atoms, 48 k-points, spin-polarised): 2.0 min on 16 vCPUs (AMD EPYC).", "r²SCAN+rVV10 single point (78 atoms, 48 k-points, spin-polarised): 2.9 min on 16 vCPUs (AMD EPYC).", "Together these used 79 vCPU-minutes."]}}